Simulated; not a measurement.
{"formula": "RhSn", "space_group": "P2_13", "property": "relaxed structure and formation energy", "method": {"name": "r²SCAN", "program": "dft", "known_error": "On alloys and other crystals with few anions or none in our tests, it missed measured formation enthalpies by 0.05 eV per atom and volumes by 1.5% on average."}, "notes": ["A learned potential took the relaxation's first steps, and DFT finished it. No distortion of lower symmetry was looked for, except any that an order of spins or orbitals brings, so the crystal may be unstable against one.", "The values with spin–orbit coupling rest on a further run, with no atom moved. All the others leave it out.", "The hull is built from a list of measured and predicted phases of these elements, in the same method. Most of those were relaxed by a learned potential and then loosely by DFT, which in a few left the potential's cell as it was.", "In our tests the cohesive energies of 22 transition metals missed by 0.4 eV per atom on average, and a compound carries its elements' errors in proportion.", "The states at the Fermi level are averaged over about 0.1 eV.", "The formation energy is relative to fcc Rh and grey Sn.", "A real form can lie above another if it is made at high pressure or temperature. DFT can also misrank two forms, as r²SCAN puts rutile above anatase, and hcp Co above bcc.", "r²SCAN puts grey tin, the reference for Sn, about 0.1 eV per atom too far below white tin, the metal (against the real difference in Mehl et al., arXiv:2010.07168). So a metal's formation energy can be about 0.1 eV too high for each Sn atom, as our fit to measured intermetallics also finds, with a wide scatter. That changes its energy above the hull only where elemental Sn is a competing phase."], "values": {"formation_energy_eV_per_atom": -0.461, "energy_above_hull_meV_per_atom": 27, "cohesive_energy_eV_per_atom": 4.81, "band_gap_eV": 0.0, "states_at_fermi_level_per_eV_per_atom": 0.22, "unenhanced_sommerfeld_coefficient_mJ_per_K2_per_mol_of_atoms": 0.51, "density_g_per_cm3": 10.75, "volume_Å3_per_atom": 17.11, "magnetic_order": "none", "formation_energy_with_spin_orbit_eV_per_atom": -0.454, "band_gap_with_spin_orbit_eV": 0.0, "states_at_fermi_level_with_spin_orbit_per_eV_per_atom": 0.22, "dimensions_of_bonding": 3, "is_polar": false, "nearest_neighbours_Å": {"Rh–Sn": 2.69}, "neighbours": {"Rh": "7 Sn (3 at 2.69, 1 at 2.72 and 3 at 2.84 Å) and 6 Rh at 3.17 Å", "Sn": "7 Rh (3 at 2.69, 1 at 2.72 and 3 at 2.84 Å) and 6 Sn at 3.20 Å"}, "lowest_mixture_of_other_formulas": [{"formula": "Rh5Sn7", "space_group": "I4mm", "share_of_atoms": 0.6, "formation_energy_eV_per_atom": -0.453, "structure_is_by_analogy": true}, {"formula": "Rh5Sn3", "space_group": "Pbam", "share_of_atoms": 0.4, "formation_energy_eV_per_atom": -0.398, "structure_is_by_analogy": true}], "energy_above_that_mixture_meV_per_atom": -30}, "measured": ["Measured at an unlisted temperature: a = 5.134 Å (Svensk Kemisk Tidskrift 59, 172, 1947; COD 1538742). Cells that old were often given in kX units, and so may be 0.2% too short. The relaxed volume is 1.2% larger. In the measured cell, the relaxed fractional coordinates put every atom within 0.03 Å of its measured place.", "The measured topological class is that of a semimetal whose bands touch, with chiral spin-1 and charge-2 fermions, at 30 K, by angle-resolved photoemission, on a single crystal (Li et al., Nature Communications, 2019).", "Measured: volume 16.92 Å³/atom (diffraction).", "Measured: volume 16.90 Å³/atom (diffraction)."], "structure": {"cell": {"a": 5.154}, "sites": [["Rh", "4a", 0.1055, 0.1055, 0.1055], ["Sn", "4a", 0.4101, 0.4101, 0.4101]], "relaxed_in": "r²SCAN", "before_relaxation": {"source": "a measured one from the Crystallography Open Database", "space_group": "P2_13", "cell": {"a": 5.134}, "sites": [["Rh", "4a", 0.108, 0.108, 0.108], ["Sn", "4a", 0.409, 0.409, 0.409]]}}, "notes_on_the_results": {"notes": ["The crystal lies 27 meV per atom above another structure of this formula, one built by analogy with a form of RhGe, in space group Pnma. That structure has a formation energy of −0.488 eV per atom and 18.8 Å³ per atom, and is listed with 8 atoms in its primitive cell. On its own mesh of k-points, that structure's gap is zero in r²SCAN.", "The relaxed crystal is itself among the listed phases, one from the Materials Project, and the Materials Project or the COD lists a sample in its space group.", "No lower state came from starting with parallel spins.", "It has no gap, as the valence and conduction bands overlap, by at least 0.56 eV.", "With spin–orbit coupling it has no gap, as the valence and conduction bands overlap by at least 0.51 eV. Without it there is none, as they overlap by at least 0.56 eV. The two overlaps come from different k-points, so a change in them needn't all be the coupling's."]}, "run_times": {"relaxation_and_ground_state": ["r²SCAN single point, 5 runs (8 atoms): from 13 s (686 k-points) to 30 s (250 k-points, spin-polarised, light settings) on 4 vCPUs (Intel Xeon), summing to 89 s.", "r²SCAN relaxation (8 atoms, 250 k-points, 5 steps): 38 s on 4 vCPUs (Intel Xeon).", "r²SCAN single point with band energies, 2 runs (8 atoms, 432 k-points): 11 s (bands at 6 k-points) and 24 s (bands at 100 k-points) on 4 vCPUs (Intel Xeon).", "r²SCAN single point with band energies (8 atoms, 432 k-points, bands at 295 k-points): 55 s on 16 vCPUs (Intel Xeon).", "r²SCAN single point with density of states (8 atoms, 128 k-points, 1,024-point k-mesh for the density of states): 13 s on 4 vCPUs (Intel Xeon).", "r²SCAN+SOC single point with density of states (8 atoms, 128 k-points, 1,024-point k-mesh for the density of states): 42 s on 16 vCPUs (Intel Xeon).", "r²SCAN+SOC single point with band energies (8 atoms, 128 k-points, bands at 8 k-points): 40 s on 4 vCPUs (Intel Xeon).", "Together these used 40 vCPU-minutes."]}}